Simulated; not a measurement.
{"formula": "La2YSb3", "space_group": "P-3m1", "property": "Bader charges", "method": {"name": "r²SCAN+rVV10, with Bader's analysis of the density", "program": "our DFT code", "known_error": "In our tests on over 100 crystals, our DFT code's and VASP's mean charges of an element differed by 0.01 e in the median, and by about 0.3 e at most, in perchlorates, where our DFT code's match a calculation with all the electrons."}, "notes": ["Sites are numbered by element in the order of the structure's list, and are given only where an element's atoms differ by 0.05 e or more.", "A Bader charge is not an oxidation state: in a salt it's usually smaller, and in an alloy it also counts how the atoms share the space.", "Our own script averages the atoms' charges, and gives any maximum of the density on a bond between two like atoms of a non-metal or metalloid to those atoms.", "Electrons between the atoms, as in an electride, count as an atom's unless the density has a maximum there.", "The values leave out spin–orbit coupling."], "structure": {"cell": {"a": 4.539, "c": 11.104}, "sites": [["La", "2d", "1/3", "2/3", 0.3271], ["Y", "1a", 0, 0, 0], ["Sb", "1b", 0, 0, 0.5], ["Sb", "2d", "1/3", "2/3", 0.845]], "relaxed_in": "r²SCAN+rVV10", "starting_structure": "a calculated one from the Open Quantum Materials Database"}, "values": {"mean_charges_e": {"La": 1.59, "Y": 1.75, "Sb": -1.64}, "charges_of_unlike_sites_e": {"Sb1": -1.59, "Sb2": -1.67}, "mean_basin_volumes_Å3": {"La": 24.2, "Y": 17.4, "Sb": 44.1}}, "ground_state": {"method": "r²SCAN+rVV10", "program": "our DFT code", "energy_above_hull_meV_per_atom": 6, "magnetic_order": "none"}, "run_times": {"this_property": ["Our DFT code, r²SCAN+rVV10 single point with Bader charges (6 atoms, 605 k-points): 21 s on 4 vCPUs (AMD EPYC)."]}}